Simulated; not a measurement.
{"formula": "LaVO4", "space_group": "I4_1/amd", "property": "point defect", "of": {"defect": "Cr on V's site"}, "method": {"name": "HSE06 supercell at one k-point, with the atoms held where r²SCAN left them after a search in PBEsol, and corrected for its size", "program": "VASP 6.6.1, with our DFT code for the band gap and the permittivities, and pydefect 0.10.1 for the correction", "known_error": "Twelve levels of V to Ni in five semiconductors, none an oxide or halide, lay 0.2 eV too near the valence band on average and up to 0.75."}, "notes": ["Charges from +1 to −1 were calculated, in a supercell of 48 atoms whose images lie 9.9 Å apart. There, at one mean-value k-point, away from Γ, VASP relaxed eleven defect structures with PBEsol, and then, with r²SCAN, the best at each charge that the defect held. A relaxation stops, often at its first step in the second functional, once it is predicted to gain under 4 meV more in the first or 8 meV in the second, and that gain is counted. One that runs out of steps may have up to 50 meV left. The size correction (after Kumagai and Oba) uses a static permittivity of 10.5 to 14.9 by axis.", "Where Cr has a partly filled d or f shell, its levels are less sure, since its structures and spins are r²SCAN's, and a hybrid too can misplace such a shell.", "Only the nearest neighbours are listed, so longer bonds may be left out.", "In such a compound of V, HSE06's gap may be too wide as well as too narrow, and the levels' depths err with it.", "The remaining notes are on the crystal's structure and ground state.", "In our tests on thirteen oxides of pentavalent V, the gap in r²SCAN was from 13% narrower than the measured one to 30% wider, and more often wider."], "structure": {"origin_choice": 2, "cell": {"a": 7.468, "c": 6.543}, "sites": [["La", "4a", 0, 0.75, 0.125], ["V", "4b", 0, 0.25, 0.375], ["O", "16h", 0, 0.0731, 0.2088]], "relaxed_in": "r²SCAN", "starting_structure": "a calculated one from the Materials Project"}, "values": {"host_band_gap_eV": 4.58, "stable_charges": [1, 0, -1], "transition_levels": [{"charges": "+1/0", "above_valence_band_eV": 2.49, "below_conduction_band_eV": 2.1}, {"charges": "0/-1", "above_valence_band_eV": 3.07, "below_conduction_band_eV": 1.52}]}, "ground_state": {"method": "r²SCAN", "program": "our DFT code", "energy_above_hull_meV_per_atom": 0, "magnetic_order": "none"}, "notes_on_the_results": {"notes": ["VASP then ran HSE06 on three of the defect's structures and on the perfect cell, with the atoms held. Those are the states that were stable in r²SCAN or might become so, and the hybrid hasn't tested any other charge. The valence-band top is the perfect cell's highest level, moved by r²SCAN's step from its k-point to the true top, and the gap of 4.6 eV is HSE06's by our DFT code.", "As the Fermi level rises through the gap, the defect's charge goes from +1 to 0, then −1. (+1/0) lies 2.49 eV above the valence-band top and 2.10 eV below the conduction-band bottom. (0/−1) lies 3.07 eV above the valence-band top and 1.52 eV below the conduction-band bottom.", "Counting from the valence-band top, the study from r²SCAN's energies, in the same gap, has (+1/0) at 2.87 eV; (0/−1) at 3.41 eV.", "At a charge of +1, it has 4 O at 1.64 Å, where V had 4 O at 1.71 Å. At a charge of 0, with one unpaired electron and 97% of the atoms' spin on one Cr, it has 4 O at 1.70 Å, where V had 4 O at 1.71 Å. At a charge of −1, with two unpaired electrons and 95% of the atoms' spin on one Cr, it has 4 O at 1.77 Å, where V had 4 O at 1.71 Å."]}, "run_times": {"this_property": ["Our DFT code, r²SCAN single point (12 atoms, 45 k-points): 4 s on 4 vCPUs (AMD EPYC).", "Our DFT code, HSE06 single point with band energies (12 atoms, 3×3×3 k-mesh, bands at 1 k-point): 13 s on 16 vCPUs (AMD EPYC).", "Our DFT code, r²SCAN single point with band energies (12 atoms, 5×5×5 k-mesh, bands at 4 k-points): 5 s on 4 vCPUs (AMD EPYC).", "Our DFT code, r²SCAN DFPT Γ-point phonons, permittivity and Born charges with their ground state (12 atoms, 45 k-points, 45-point k-mesh for the density and further k-points of its own for the field's response): 10 s on 16 vCPUs (AMD EPYC).", "pydefect, finite-size charge corrections, 12 runs: 2 to 3 s each on 4 vCPUs (AMD EPYC), summing to 26 s.", "Its runs, timed or not, include those on the perfect crystal, and the semilocal search for the defect's structures."]}}